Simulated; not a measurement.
{"formula": "Fe2GeO5", "space_group": "Cmcm", "property": "Bader charges", "method": {"name": "r²SCAN+U (U = 2.5 eV on Fe), with Bader's analysis of the density", "program": "our DFT code", "known_error": "In our tests on over 100 crystals, our DFT code's and VASP's mean charges of an element differed by 0.01 e in the median, and by about 0.3 e at most, in perchlorates, where our DFT code's match a calculation with all the electrons."}, "notes": ["Sites are numbered by element in the order of the structure's list, and are given only where an element's atoms differ by 0.05 e or more.", "A Bader charge is not an oxidation state: in a salt it's usually smaller, and in an alloy it also counts how the atoms share the space.", "Our own script averages the atoms' charges, and gives any maximum of the density on a bond between two like atoms of a non-metal or metalloid to those atoms.", "The remaining notes are on the crystal's structure and ground state.", "In our tests on oxides, the gap in r²SCAN with a U missed measured ones by 0.5 eV on average, and was about as often too wide as too narrow.", "r²SCAN+U can choose the wrong magnetic order, or give one to a crystal that really has none."], "structure": {"cell": {"a": 3.73, "b": 9.836, "c": 9.661}, "sites": [["Fe", "8f", 0, 0.1373, 0.0688], ["Ge", "4c", 0, 0.8181, 0.25], ["O", "4c", 0, 0.265, 0.25], ["O", "8f", 0, 0.052, 0.6163], ["O", "8f", 0, 0.3065, 0.5921]], "relaxed_in": "r²SCAN+U (U = 2.5 eV on Fe)", "starting_structure": "a calculated one from the Open Quantum Materials Database"}, "values": {"mean_charges_e": {"Fe": 1.93, "Ge": 2.55, "O": -1.28}, "charges_of_unlike_sites_e": {"O1": -1.31, "O2": -1.26, "O3": -1.28}, "mean_basin_volumes_Å3": {"Fe": 8.1, "Ge": 6.3, "O": 13.2}}, "ground_state": {"method": "r²SCAN+U", "program": "our DFT code", "energy_above_hull_meV_per_atom": 49, "magnetic_order": "antiferromagnetic"}, "run_times": {"this_property": ["Our DFT code, r²SCAN+U single point with Bader charges (32 atoms, 108 k-points, spin-polarised): 59 s on 16 vCPUs (AMD EPYC)."]}}